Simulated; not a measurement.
{"formula": "TbMgSn", "space_group": "I4/mmm", "property": "surface energy and work function", "of": {"face": "(0 0 1)", "termination": "Tb, with Sn at 0.48 Å beneath it as cut"}, "method": {"name": "r²SCAN on a slab", "program": "our DFT code", "known_error": "In our r²SCAN tests, work functions were 0.2 eV too low on average and up to 0.7 (37 faces of 16 crystals), and five elements' mean surface energies within 21% of measurement; compounds' are untested."}, "notes": ["The surface stress is rough: in our test on one face of a metal, it went from 0.8 to 1.9 N/m with the mesh and the thickness.", "The cut breaks 10.3 Tb–Sn (3.15 Å) bonds per nm², for the two new faces together.", "The slab is bare and stoichiometric. A learned potential (PET-OMat) chose its cut and starting positions, from which r²SCAN relaxed it. A reconstruction may have been missed, and no other thickness was tried.", "The values leave out spin–orbit coupling.", "The remaining notes are on the crystal's structure and ground state.", "Tb is calculated as trivalent, with its 4f electrons held in the core, so their moment and levels are left out. Its PAW file is pslibrary's, regenerated with an added f projector that was set by agreement with VASP.", "The ground state's values with spin–orbit coupling are our DFT code's without it, plus the changes that VASP finds in r²SCAN, since our DFT code can't add it with our PAW files that hold 4f electrons in the core."], "caution": "The crystal's structure or ground state is in some doubt; see the notes after the results.", "values": {"surface_energy_J_per_m2": 0.81, "work_function_eV": 3.17, "tensile_surface_stress_averaged_over_directions_N_per_m": 0.8, "outer_atoms_move_out_from_slab_middle_A": {"Tb": -0.11}}, "structure": {"cell": {"a": 4.398, "c": 15.897}, "sites": [["Tb", "4e", 0, 0, 0.166], ["Mg", "4c", 0, 0.5, 0], ["Sn", "4e", 0, 0, 0.3641]], "relaxed_in": "r²SCAN", "starting_structure": "a calculated one from the Materials Project", "slab": {"atoms": 12, "thickness_A": 15.9, "surface_cell": {"a": 4.4, "b": 4.4, "gamma": 90.0}}}, "ground_state": {"method": "r²SCAN", "program": "our DFT code", "energy_above_hull_meV_per_atom": 0, "magnetic_order_without_4f_moments": "none"}, "notes_on_the_results": {"notes": ["The remaining notes are on the crystal's structure and ground state.", "Learned potentials relaxed some other structures of this formula and put them higher, and DFT didn't calculate them, so one may still be lower."]}, "run_times": {"this_property": ["The learned potential PET-OMat, first guess at the structure, which DFT may not use (6 atoms): 10 s on 4 vCPUs (AMD EPYC).", "The learned potential PET-OMat, screening and relaxations of candidate slabs, 3 runs (at most 112 atoms): from 40 s (1 face) to 2.6 min (12 faces) on 16 vCPUs (AMD EPYC), summing to 4.1 min.", "Our DFT code, r²SCAN relaxation in a fixed cell, 5 runs (cell with vacuum): from 12 s (12 atoms, 81 k-points, 4 steps) to 74 s (48 atoms, 27 k-points, 5 steps) on 16 vCPUs, summing to 4.6 min.", "Our DFT code, r²SCAN single point, 4 runs: from 30 s (12 atoms, 169 k-points, cell with vacuum) to 61 s (6 atoms, 1,456 k-points) on 4 vCPUs (AMD EPYC), summing to 2.9 min.", "Our DFT code, r²SCAN single point, 6 runs: from 30 s (12 atoms, 756 k-points) to 1.9 min (60 atoms, 36 k-points, cell with vacuum) on 16 vCPUs (AMD EPYC), summing to 7.6 min.", "Together these used 4.5 vCPU-hours.", "These runs were for 5 cuts of its faces together."]}}